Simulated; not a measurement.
{"formula": "Cu3N", "space_group": "Pm-3m", "property": "the optical frequencies, with the atoms that move in each", "method": {"name": "lattice dynamics at Γ, starting from the crystal as relaxed in AM05", "program": "VASP 6.6.1", "run_in": "AM05", "as_run": ["VASP calculated the vibrations at Γ from displacements in AM05, for the relaxed crystal."], "in_general": "The harmonic frequencies at the zone centre of the primitive cell are calculated in the ground state's own method and magnetic order, for a metal or an insulator. They leave out the longitudinal shift, anharmonicity and the rest of the zone, so they can't show that a crystal is stable. Against 15 or more crystals' measurements, r²SCAN's and HSE06's highest frequency was typically 2 or 3% off, more if soft. Our DFT code gives the force constants, or VASP the forces on displaced atoms, from which our own scripts take them. The scripts impose the crystal's symmetry and the acoustic sum rule, and find the modes."}, "notes": ["VASP calculated the vibrations at Γ from displacements in AM05, for the relaxed crystal."], "structure": {"cell": {"a": 3.77}, "sites": [["Cu", "3c", 0, 0.5, 0.5], ["N", "1b", 0.5, 0.5, 0.5]], "relaxed_in": "AM05", "starting_structure": "a measured one from the Crystallography Open Database"}, "values": {"lowest_optical_vibration_at_Γ_in_cm⁻¹": 92, "highest_vibration_at_Γ_without_the_longitudinal_shift_in_cm⁻¹": 671}, "notes_on_the_results": {"notes": ["Optical vibrations at Γ in cm⁻¹, each with the element that has the largest share of its kinetic energy: 92 (×3, 100% Cu), 149 (×3, 88% Cu), 671 (×3, 81% N). In a polar crystal these are the transverse frequencies.", "Each element's frequency in cm⁻¹, if one of its atoms moved in every primitive cell, all in step, with the other atoms held, as a root mean square over sites and directions: Cu 193 and N 608. That leaves out the forces between an atom and its own copies, the nearest 3.8 Å away, so an atom that moved alone could be far faster. The root mean square of all the frequencies at Γ, with the three acoustic ones as zero, is 347 cm⁻¹."]}, "run_times": {"this_calculation": ["VASP, AM05 forces in one displaced cell for Γ phonons, 6 runs (4 atoms, 4,000 k-points): 56 s to 1.8 min each on 16 vCPUs, summing to 7.2 min."]}}